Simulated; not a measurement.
{"material": "Os(0001) on Mo₂C(101) (ζ-Fe₂N structure)", "family": "metal films on conducting carbides and nitrides", "design": {"metal": "Os(0001)", "substrate": "Mo2C(101)"}, "interface": "Os(0001) on Mo₂C(101) (ζ-Fe₂N structure)", "metal_structure": "hcp", "model": "A clean film on a clean face, at 0 K. It is strained to a common cell with at least six of its atoms to a layer, and never to a smaller one or a multiple of that, even where the two lattices match, so it usually meets the face at many different sites. The work of adhesion is the work to part them, or twice the metal's surface energy if that is less. The contact angle follows from it by the Young–Dupré equation.", "method": "r²SCAN+rVV10 with PAW, in the DFT code. The learned potential PET-MAD searched for the face's reconstruction and the film's placing, and DFT relaxed the lowest that it found, with the ceramic's lower half held and the film's outer layers rigid. There is no dipole correction. The search had left different reconstructions on the slab's top and its underside, and the film was laid on each. The first is the top's, and the second is the underside's, copied to the top. The work is counted from the more stable interface, which is the first, to the lower of the two bare slabs and of the two free films. The structures, the distances and the work before the sides relax are that interface's. The ceramic's surface energy is that of a slab with the lower of those two reconstructions on both sides, by r²SCAN+rVV10, with its own PAW datasets and a smooth cutoff centred on 450 eV. The metal's surface energy is for the film's own strain, by r²SCAN+rVV10, with its own PAW datasets and a smooth cutoff centred on 540 eV. The crystal was strained in the plane as the film is, and its planes' spacing was relaxed. A slab of eight such planes, with one cell in the plane and so no room to reconstruct, was relaxed, and counted from that crystal. With no strain that method gives 3.64 J/m², against 3.64 at 450 eV in the DFT code. Each material's crystal and the ceramic's surface energy were calculated once beforehand, and aren't among this design's timed runs. The crystals are from the DFT code.", "check_against_measurements": {"summary": "The work of adhesion was compared with published wetting, mostly read at second hand (Samsonov 1980, Xiao 1996, Nicholas 1998, Frage 2002, and others). Nearly all is of liquid drops, whose works were divided by 0.78, the median ratio of the liquids' measured tensions to the calculated surface energies. Only six pairs on these crystals were scored, too few for a verdict. Changes between Ag, Cu, Co and Ni on TiN were 0.89 J/m² off, against 1.68 for predicting none. The one change of substrate was 2.7 J/m² off, against a single doubtful angle for Co on ZrN, so the least change is supported only for a change of metal. On TiN and TiC, Ag, Cu, Co and Sn came out 0.5 to 1.2 J/m² too high. Pairs that reacted in the laboratory or were disputed were left out, though some are allowed here, such as Co on TiC. The angle was not scored, and the height is unchecked. Those six are all on the rock salt structure. Two that were found later, Cu on Mo₂C and Ag on Ti₂SnC, were missed by 0.1 and 0.2 J/m². The second was calculated to wet fully, so its value is just twice silver's surface energy. The other structures are unchecked, as are films of Sb, Bi and compounds.", "properties": {"work of adhesion": {"bar": "missed, with an error in a change of 1.30 J/m² where at most 0.45 was allowed, on 4 independent changes where 8 were needed", "least_change_taken_as_resolved": "1.5 J/m²"}}}, "caution": "Some of these results are doubtful; see the notes after them.", "work_of_adhesion_J_per_m2": 4.32, "work_to_part_J_per_m2": 4.32, "work_to_part_before_sides_relax_J_per_m2": 5.18, "work_to_part_by_PET_MAD_J_per_m2": null, "given_back_as_sides_relax_J_per_m2": null, "contact_angle_degrees": 76, "metal_surface_energy_J_per_m2": 3.48, "ceramic_surface_energy_mean_of_both_faces_J_per_m2": 3.02, "first_layer_above_highest_ceramic_atom_angstrom": 1.88, "first_layer_to_nearest_ceramic_atom": {"Os–Mo": {"least_angstrom": 2.47, "mean_angstrom": 2.66, "film_atoms": 14, "film_atoms_near_the_least": 13, "near_means_within_angstrom": 0.35}, "Os–C": {"least_angstrom": 2.11, "mean_angstrom": 2.73, "film_atoms": 14, "film_atoms_near_the_least": 6, "near_means_within_angstrom": 0.35}}, "in_the_top_angstrom_of_a_cell_of_the_bare_face": "2 C and 4 Mo, for the reconstruction under the film", "area_angstrom2": 84.8, "film_principal_strains": [-0.0282, -0.0345], "angle_as_laid_between_film_shortest_in_plane_bond_and_face_shortest_repeat_degrees": 11.0, "k_mesh": [4, 2, 1], "crystals": ["Mo₂C is indexed in Pbcn, with a = 4.718 Å, b = 6.040 Å, c = 5.197 Å, as DFT relaxed it. It started from the Materials Project's entry mp-1552, which PET-MAD relaxed first."], "structure_relaxed_by_PET_MAD": {"cell_angstrom": [[-7.02, 0.0, 0.0], [0.0, -12.08, 0.0], [0.0, 0.0, 28.661]], "elements": ["Mo", "Mo", "Mo", "Mo", "C", "C", "C", "C", "Mo", "Mo", "Mo", "Mo", "Mo", "Mo", "Mo", "Mo", "C", "C", "C", "C", "Mo", "Mo", "Mo", "Mo", "Mo", "Mo", "Mo", "Mo", "C", "C", "C", "C", "Mo", "Mo", "Mo", "Mo", "Mo", "Mo", "Mo", "Mo", "C", "C", "C", "C", "Mo", "Mo", "Mo", "Mo", "Mo", "Mo", "Mo", "Mo", "C", "C", "C", "C", "Mo", "Mo", "Mo", "Mo", "Mo", "Mo", "Mo", "Mo", "C", "C", "C", "C", "Mo", "Mo", "Mo", "Mo", "Os", "Os", "Os", "Os", "Os", "Os", "Os", "Os", "Os", "Os", "Os", "Os", "Os", "Os", "Os", "Os", "Os", "Os", "Os", "Os", "Os", "Os", "Os", "Os", "Os", "Os", "Os", "Os", "Os", "Os", "Os", "Os", "Os", "Os", "Os", "Os", "Os", "Os", "Os", "Os", "Os", "Os", "Os", "Os", "Os", "Os", "Os", "Os", "Os", "Os", "Os", "Os", "Os", "Os", "Os", "Os"], "positions_angstrom": [[-6.094, -2.262, 5.5], [-6.094, -8.302, 5.5], [-6.236, -5.281, 5.655], [-6.236, -11.321, 5.655], [-1.283, -5.338, 5.688], [-1.283, -11.378, 5.688], [-4.729, -3.767, 5.515], [-4.729, -9.807, 5.515], [-3.352, -5.283, 6.053], [-3.352, -11.323, 6.053], [-3.399, -2.264, 6.266], [-3.399, -8.304, 6.266], [-1.224, -3.729, 7.119], [-1.224, -9.769, 7.119], [-1.192, -0.7, 7.238], [-1.192, -6.74, 7.238], [-4.725, -0.741, 5.513], [-4.725, -6.781, 5.513], [-6.771, -2.256, 7.381], [-6.771, -8.296, 7.381], [-5.303, -0.73, 7.677], [-5.303, -6.77, 7.677], [-5.309, -3.798, 7.677], [-5.309, -9.838, 7.677], [-3.107, -2.226, 8.815], [-3.107, -8.266, 8.815], [-3.076, -5.324, 8.804], [-3.076, -11.364, 8.804], [-5.149, -5.301, 9.147], [-5.149, -11.341, 9.147], [-1.639, -3.759, 9.147], [-1.639, -9.799, 9.147], [-0.207, -5.304, 9.407], [-0.207, -11.344, 9.407], [-0.174, -2.284, 9.443], [-0.174, -8.324, 9.443], [-4.996, -3.713, 10.546], [-4.997, -9.78, 10.561], [-4.973, -0.7, 10.658], [-4.979, -6.751, 10.629], [-0.052, -0.746, 10.895], [-0.052, -6.812, 10.905], [-3.556, -2.239, 10.944], [-3.558, -8.302, 10.905], [-2.128, -0.724, 11.187], [-2.124, -6.785, 11.181], [-2.104, -3.749, 11.183], [-2.105, -9.811, 11.188], [-7.009, -2.307, 12.301], [-6.994, -8.321, 12.419], [-6.962, -5.293, 12.354], [-6.93, -11.333, 12.39], [-1.981, -5.283, 12.696], [-1.971, -11.323, 12.694], [-5.472, -3.75, 12.524], [-5.476, -9.815, 12.542], [-4.051, -5.3, 12.819], [-4.047, -11.392, 12.911], [-3.964, -2.285, 13.019], [-3.965, -8.376, 12.949], [-1.892, -3.78, 14.187], [-1.846, -9.768, 14.14], [-1.812, -0.717, 14.178], [-1.91, -6.855, 14.17], [-3.82, -0.734, 14.686], [-3.925, -6.784, 14.354], [-0.446, -2.326, 14.534], [-0.351, -8.314, 14.713], [-5.889, -0.848, 14.411], [-5.922, -6.65, 14.419], [-5.944, -3.739, 14.52], [-5.792, -9.767, 14.57], [-9.836, -13.672, 16.516], [-7.32, -12.812, 16.62], [-11.781, -11.92, 16.501], [-10.296, -16.259, 16.576], [-7.768, -15.376, 16.571], [-12.282, -14.546, 16.708], [-10.794, -18.84, 16.412], [-8.238, -17.959, 16.558], [-12.77, -17.167, 16.696], [-11.221, -21.433, 16.61], [-8.735, -20.572, 16.53], [-6.27, -19.791, 16.679], [-9.248, -23.175, 16.568], [-6.83, -22.349, 16.766], [-10.777, -14.845, 18.804], [-8.297, -13.983, 18.78], [-12.79, -13.086, 18.799], [-11.27, -17.44, 18.798], [-8.787, -16.56, 18.746], [-6.279, -15.695, 18.816], [-11.764, -20.006, 18.764], [-9.282, -19.14, 18.745], [-6.783, -18.297, 18.818], [-12.271, -22.598, 18.782], [-9.77, -21.738, 18.809], [-7.295, -20.878, 18.839], [-10.292, -12.256, 18.767], [-7.805, -23.496, 18.842], [-9.784, -13.691, 21.006], [-7.276, -12.828, 21.006], [-11.789, -11.965, 21.006], [-10.285, -16.279, 21.006], [-7.778, -15.417, 21.006], [-12.291, -14.554, 21.006], [-10.786, -18.868, 21.006], [-8.279, -18.005, 21.006], [-12.792, -17.142, 21.006], [-11.288, -21.457, 21.006], [-8.781, -20.594, 21.006], [-6.274, -19.731, 21.006], [-9.282, -23.182, 21.006], [-6.775, -22.319, 21.006], [-10.786, -14.841, 23.161], [-8.279, -13.979, 23.161], [-12.792, -13.116, 23.161], [-11.288, -17.43, 23.161], [-8.781, -16.567, 23.161], [-6.274, -15.704, 23.161], [-11.789, -20.018, 23.161], [-9.282, -19.156, 23.161], [-6.775, -18.293, 23.161], [-12.291, -22.607, 23.161], [-9.784, -21.744, 23.161], [-7.276, -20.881, 23.161], [-10.285, -12.253, 23.161], [-7.778, -23.47, 23.161]]}, "structure_relaxed_by_DFT": {"cell_angstrom": [[-7.02, 0.0, 0.0], [0.0, -12.08, 0.0], [0.0, 0.0, 28.661]], "elements": ["Mo", "Mo", "Mo", "Mo", "C", "C", "C", "C", "Mo", "Mo", "Mo", "Mo", "Mo", "Mo", "Mo", "Mo", "C", "C", "C", "C", "Mo", "Mo", "Mo", "Mo", "Mo", "Mo", "Mo", "Mo", "C", "C", "C", "C", "Mo", "Mo", "Mo", "Mo", "Mo", "Mo", "Mo", "Mo", "C", "C", "C", "C", "Mo", "Mo", "Mo", "Mo", "Mo", "Mo", "Mo", "Mo", "C", "C", "C", "C", "Mo", "Mo", "Mo", "Mo", "Mo", "Mo", "Mo", "Mo", "C", "C", "C", "C", "Mo", "Mo", "Mo", "Mo", "Os", "Os", "Os", "Os", "Os", "Os", "Os", "Os", "Os", "Os", "Os", "Os", "Os", "Os", "Os", "Os", "Os", "Os", "Os", "Os", "Os", "Os", "Os", "Os", "Os", "Os", "Os", "Os", "Os", "Os", "Os", "Os", "Os", "Os", "Os", "Os", "Os", "Os", "Os", "Os", "Os", "Os", "Os", "Os", "Os", "Os", "Os", "Os", "Os", "Os", "Os", "Os", "Os", "Os", "Os", "Os"], "positions_angstrom": [[-6.094, -2.262, 5.5], [-6.094, -8.302, 5.5], [-6.236, -5.281, 5.655], [-6.236, -11.321, 5.655], [-1.283, -5.338, 5.688], [-1.283, -11.378, 5.688], [-4.729, -3.767, 5.515], [-4.729, -9.807, 5.515], [-3.352, -5.283, 6.053], [-3.352, -11.323, 6.053], [-3.399, -2.264, 6.266], [-3.399, -8.304, 6.266], [-1.224, -3.729, 7.119], [-1.224, -9.769, 7.119], [-1.192, -0.7, 7.238], [-1.192, -6.74, 7.238], [-4.725, -0.741, 5.513], [-4.725, -6.781, 5.513], [-6.771, -2.256, 7.381], [-6.771, -8.296, 7.381], [-5.303, -0.73, 7.677], [-5.303, -6.77, 7.677], [-5.309, -3.798, 7.677], [-5.309, -9.838, 7.677], [-3.107, -2.226, 8.815], [-3.107, -8.266, 8.815], [-3.076, -5.324, 8.804], [-3.076, -11.364, 8.804], [-5.149, -5.301, 9.147], [-5.149, -11.341, 9.147], [-1.639, -3.759, 9.147], [-1.639, -9.799, 9.147], [-0.207, -5.304, 9.407], [-0.207, -11.344, 9.407], [-0.174, -2.284, 9.443], [-0.174, -8.324, 9.443], [-5.004, -3.702, 10.535], [-5.001, -9.762, 10.539], [-4.982, -0.696, 10.66], [-4.984, -6.751, 10.631], [-0.053, -0.746, 10.89], [-0.051, -6.805, 10.903], [-3.563, -2.24, 10.953], [-3.557, -8.296, 10.914], [-2.135, -0.727, 11.166], [-2.126, -6.774, 11.16], [-2.109, -3.758, 11.179], [-2.109, -9.812, 11.183], [-7.03, -2.292, 12.314], [-6.997, -8.319, 12.387], [-6.961, -5.282, 12.335], [-6.945, -11.325, 12.36], [-1.984, -5.282, 12.681], [-1.988, -11.33, 12.679], [-5.496, -3.735, 12.504], [-5.489, -9.806, 12.506], [-4.051, -5.298, 12.8], [-4.063, -11.368, 12.872], [-3.966, -2.308, 13.022], [-3.982, -8.358, 12.945], [-1.873, -3.753, 14.157], [-1.828, -9.771, 14.151], [-1.838, -0.711, 14.164], [-1.917, -6.864, 14.132], [-3.844, -0.714, 14.64], [-3.936, -6.745, 14.343], [-0.432, -2.296, 14.609], [-0.347, -8.298, 14.685], [-5.905, -0.819, 14.349], [-5.949, -6.639, 14.39], [-5.926, -3.731, 14.508], [-5.806, -9.732, 14.531], [-9.823, -13.688, 16.536], [-7.322, -12.856, 16.569], [-11.784, -11.961, 16.464], [-10.306, -16.266, 16.52], [-7.778, -15.419, 16.563], [-12.28, -14.574, 16.675], [-10.793, -18.871, 16.441], [-8.26, -17.989, 16.521], [-12.775, -17.194, 16.647], [-11.234, -21.473, 16.562], [-8.757, -20.605, 16.504], [-6.281, -19.817, 16.634], [-9.243, -23.208, 16.515], [-6.835, -22.376, 16.71], [-10.78, -14.88, 18.776], [-8.291, -14.011, 18.759], [-12.788, -13.124, 18.781], [-11.272, -17.465, 18.767], [-8.784, -16.599, 18.721], [-6.278, -15.727, 18.784], [-11.771, -20.043, 18.73], [-9.272, -19.171, 18.736], [-6.784, -18.322, 18.787], [-12.268, -22.631, 18.746], [-9.78, -21.767, 18.77], [-7.286, -20.917, 18.808], [-10.291, -12.276, 18.761], [-7.795, -23.521, 18.8], [-9.782, -13.718, 20.941], [-7.274, -12.855, 20.941], [-11.787, -11.992, 20.941], [-10.283, -16.307, 20.941], [-7.776, -15.444, 20.941], [-12.288, -14.581, 20.941], [-10.784, -18.895, 20.941], [-8.277, -18.032, 20.941], [-12.79, -17.169, 20.941], [-11.286, -21.484, 20.941], [-8.779, -20.621, 20.941], [-6.272, -19.758, 20.941], [-9.28, -23.209, 20.941], [-6.773, -22.346, 20.941], [-10.784, -14.868, 23.097], [-8.277, -14.006, 23.097], [-12.79, -13.143, 23.097], [-11.286, -17.457, 23.097], [-8.779, -16.594, 23.097], [-6.272, -15.731, 23.097], [-11.787, -20.046, 23.097], [-9.28, -19.183, 23.097], [-6.773, -18.32, 23.097], [-12.288, -22.634, 23.097], [-9.782, -21.771, 23.097], [-7.274, -20.908, 23.097], [-10.283, -12.28, 23.097], [-7.776, -23.497, 23.097]]}, "notes_on_the_results": {"warnings": ["The film lies on a reconstruction that, when bare, is 0.17 J/m² above the other. The work to part assumes that the face has time to rebuild as it's bared, and would be 4.49 J/m² if it hadn't. A film that is laid cold may stay on the lower reconstruction, where it takes 3.83 J/m² to part.", "The face's reconstructions come from short searches, so the film or the bare face may prefer yet another.", "To fit the cell, the film's area is reduced by over 5%. The metal's surface energy is that strained film's. The comparison with measurements used unstrained ones, so it doesn't test this one.", "The work to part, the contact angle and any cap on the work of adhesion are the strained film's too. A thick film or a drop would shed the strain, and its values would need a less strained cell."], "why_null": "work_to_part_by_PET_MAD_J_per_m2 and given_back_as_sides_relax_J_per_m2 weren't calculated for the slabs that give the work to part."}, "run_times": ["search of a film's placings with PET-MAD (128 atoms): 105 s on 16 vCPUs (Intel Xeon).", "r²SCAN+rVV10 relaxation of a slab, 5 runs (56 to 128 atoms): 86 to 584 s each on 16 vCPUs (AMD EPYC, Intel Xeon).", "r²SCAN+rVV10 single point of a bare slab, 2 runs (72 atoms): 54 to 70 s each on 16 vCPUs (Intel Xeon).", "r²SCAN+rVV10 single point of a bare film in the DFT code, 2 runs (56 atoms): 46 to 232 s each on 16 vCPUs (AMD EPYC, Intel Xeon).", "r²SCAN+rVV10 single point of a joined cell, 2 runs (128 atoms): 101 to 434 s each on 16 vCPUs (AMD EPYC, Intel Xeon).", "search of a film's placings with PET-MAD (128 atoms): 94 s on 16 vCPUs (Intel Xeon).", "r²SCAN+rVV10 relaxation of a joined cell (128 atoms): 421 s on 16 vCPUs (AMD EPYC).", "r²SCAN+rVV10 relaxation of a bare slab, 2 runs (72 atoms): 122 to 631 s each on 16 vCPUs (Intel Xeon).", "r²SCAN+rVV10 relaxation of a bare film in the DFT code, 2 runs (56 atoms): 237 to 988 s each on 16 vCPUs (Intel Xeon).", "r²SCAN+rVV10 relaxation of a metal's crystal and slab, 2 runs (2 to 8 atoms): 18 to 79 s each on 16 vCPUs (AMD EPYC, Intel Xeon)."]}